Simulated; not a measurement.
{"material": "amorphous Si₅₀Se₅₀", "nominal_atomic_percent": {"Se": 50.0, "Si": 50.0}, "how_its_cells_were_made": "A learned potential (a NEP) cooled 6 melts of about 100 atoms (starting temperature 1200 K) at 0.7 K/ps, under 0.3 GPa, and another, PET-MAD, annealed them. VASP, in r²SCAN+rVV10 without spin, then relaxed each glass's atoms and volume at 0 K. The melts were cooled under a load, which was chosen to bring six trial glasses near their measured densities. So fast a quench leaves more disorder than a real glass has, and the composition may really crystallise or unmix.", "cell": "Number 4 of 6. One cell's values scatter about the glass's.", "atoms_in_the_cell": {"Se": 50, "Si": 50}, "structure": {"method": "A learned potential's quench, last relaxed in r²SCAN+rVV10 by our DFT code.", "cubic_cell_side_angstrom": 14.1, "positions_angstrom": {"Se": [[6.47, 1.29, 9.68], [9.76, 2.43, 1.23], [5.01, 0.4, 12.96], [7.27, 5.82, 5.94], [5.79, 5.01, 9.02], [13.29, 6.66, 10.08], [5.18, 7.06, 11.75], [3.9, 2.27, 7.15], [10.5, 9.05, 11.84], [11.55, 0.18, 11.58], [5.88, 13.4, 4.67], [5.61, 11.91, 8.38], [6.99, 11.33, 11.84], [2.25, 9.94, 9.27], [9.5, 11.79, 9.61], [2.11, 13.38, 5.94], [0.83, 4.22, 6.73], [13.44, 12.82, 8.43], [0.74, 2.14, 11.83], [7.07, 9.35, 5.59], [1.78, 5.49, 12.57], [9.9, 13.88, 3.81], [13.13, 14.0, 2.01], [9.02, 10.45, 2.74], [2.15, 12.15, 2.68], [4.7, 1.58, 2.0], [11.7, 10.94, 0.72], [13.51, 6.04, 1.23], [11.84, 8.2, 3.57], [7.47, 13.69, 1.19], [9.01, 3.47, 8.33], [7.0, 8.76, 9.01], [10.25, 5.07, 3.6], [11.67, 9.42, 7.44], [11.71, 3.84, 12.29], [11.65, 5.83, 6.89], [3.94, 3.2, 11.21], [6.78, 4.92, 1.58], [7.52, 2.5, 4.0], [9.94, 5.64, 14.07], [13.06, 10.91, 11.53], [8.18, 14.0, 7.04], [7.54, 8.58, 0.14], [7.76, 3.29, 12.22], [12.53, 1.44, 5.88], [3.31, 6.73, 1.6], [12.28, 11.62, 4.51], [13.62, 3.44, 3.13], [4.67, 9.8, 2.04], [3.18, 4.52, 3.98]], "Si": [[3.95, 8.83, 12.57], [4.73, 10.94, 11.92], [2.85, 13.79, 9.75], [11.81, 0.24, 7.9], [3.01, 8.81, 0.65], [3.93, 12.54, 13.41], [5.57, 13.59, 2.41], [11.29, 10.31, 2.89], [2.45, 3.05, 5.56], [12.66, 2.15, 11.12], [8.59, 3.91, 2.55], [9.49, 7.68, 0.97], [0.74, 9.63, 0.97], [13.57, 7.94, 14.03], [10.73, 11.01, 6.12], [8.11, 13.04, 5.0], [7.36, 7.08, 12.51], [8.55, 1.06, 2.56], [11.33, 8.78, 14.0], [4.49, 0.99, 10.82], [1.92, 9.13, 11.46], [1.16, 14.04, 11.37], [0.17, 2.2, 7.47], [4.16, 11.94, 1.58], [8.85, 7.39, 9.05], [10.03, 12.81, 7.6], [8.59, 7.62, 5.4], [2.21, 0.79, 7.69], [1.56, 5.5, 0.77], [11.08, 4.39, 8.61], [13.76, 1.25, 3.78], [7.32, 10.95, 9.62], [8.68, 10.79, 4.96], [7.84, 5.45, 8.15], [9.72, 7.3, 3.31], [2.47, 1.41, 2.26], [1.82, 1.03, 4.5], [1.65, 12.83, 13.27], [9.54, 7.03, 11.26], [3.8, 11.57, 9.81], [1.23, 13.75, 1.31], [10.23, 7.65, 7.17], [0.4, 7.27, 11.97], [13.28, 13.01, 10.75], [0.85, 10.66, 12.94], [12.39, 2.4, 8.83], [6.12, 3.37, 10.58], [1.73, 3.65, 2.35], [11.37, 5.49, 10.7], [7.73, 5.12, 13.61]]}}, "density": {"method": "The volume that VASP's r²SCAN+rVV10 gave after the learned potential's quench.", "known_error": "It was about 4% under the measured density in 32 chalcogenide glasses and films.", "g_per_cm3": 3.17}, "thermal_conductivity": {"method": "Calculated by the harmonic theory of Allen and Feldman, in r²SCAN+rVV10 without spin, by our plane-wave PAW DFT code. That relaxed the cell's atoms again at its volume, to 0.003 eV/Å, and found its force constants by perturbation theory, at 300 eV and Γ. They were interpolated to 4×4×4 wavevectors, with the long-ranged forces of the Born charges. A mode's diffusivity sums its couplings to the others by the heat flux, and we gave that sum's delta function a Gaussian's standard deviation of 0.61 meV, which is four spacings of the lower half of the modes. The modes have Bose–Einstein statistics, and the structure is frozen at every temperature. Anharmonicity, the long free paths of sound waves, any electrons' heat and a film's interfaces are left out.", "known_error": "It usually reads low, and it failed its check on changes. For about 35 chalcogenide glasses and films at room temperature, it gave a median of about 0.75 of the measured value, and 0.6 to 1.15 for eight in ten. Most bulk selenides read about 0.7, as did Ge₂Sb₂Te₅, the best-measured film, while one laboratory's films and two Te-rich glasses mostly read high. It followed the changes among bulk Ge–Ga–Se glasses, but among like tellurides it did worse than assuming none. Other temperatures are unchecked, and many such glasses soften or crystallise below 600 K.", "at_300_k_w_per_m_k": 0.211, "along_x_y_and_z_at_300_k_w_per_m_k": [0.171, 0.238, 0.224], "by_temperature_w_per_m_k": {"100 K": 0.16, "150 K": 0.184, "200 K": 0.198, "250 K": 0.206, "300 K": 0.211, "400 K": 0.217, "500 K": 0.22, "600 K": 0.222}}, "dielectric_response": {"method": "Perturbation theory in r²SCAN+rVV10 by our DFT code, on one shifted k-point, with the ions' part from the harmonic modes at Γ. One soft mode can dominate that part in a cell.", "known_error": "These weren't checked against measurements, and defect levels in a quenched cell's gap can inflate them. In 99 chalcogenide cells the electronic constant was a median 6% above that of a method in VASP, and the static one 9%. In this cell, the program warned that the k-points may be too few for this response.", "electronic_dielectric_constant": 6.4, "static_dielectric_constant": 8.11, "mean_born_charges_e": {"Se": -1.32, "Si": 1.32}}, "run_times": ["r²SCAN+rVV10 relaxation, perturbation theory with a field and Allen–Feldman sums in our DFT code (100 atoms): 796 s on 16 vCPUs (AMD EPYC)."]}